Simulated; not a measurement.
{"formula": "BaCmCl5", "space_group": "C2/c", "property": "electric field gradients and quadrupole couplings", "method": {"name": "r²SCAN+rVV10", "program": "dft", "known_error": "In our tests on 74 crystals, none a known magnet or with a U, 83 quadrupole couplings lay typically 10% from the measured ones, but small ones can be far off, and in four salts with nearly degenerate d orbitals Fe's Mössbauer splittings were mostly 1.6 to 3 times too large."}, "notes": ["The gradients are for atoms at rest. Vzz is the tensor's principal value of largest size. A coupling is the size of eQVzz/h, for the isotope's tabulated quadrupole moment Q (Stone, IAEA, INDC(NDS)-0833, 2021). A site's number counts its element's sites in the structure's order.", "Spin–orbit coupling is left out, which can move the gradients at and beside Cm. In our tests it moved some heavy elements' by next to nothing, and Bi's in Bi₂Se₃ by over half.", "The gradients are those of the magnetic state, whose order, uneven filling of the orbitals or slight distortion can give a site a gradient or an asymmetry that the structure's symmetry forbids. Where it makes a site's atoms differ, the largest is given. An NQR line leaves out the hyperfine field of that order, which would split it.", "The remaining notes are on the crystal's structure and ground state.", "Nearly all the compounds of Cm from which the hull is built are copies of like elements' compounds, so a missing competing phase is likelier than usual.", "The gap of a halide in r²SCAN+rVV10 is typically 25 to 35% too narrow, by our tests.", "With spin–orbit coupling a gap in r²SCAN+rVV10 is usually too narrow, so it needn't be nearer the real one than the gap without.", "r²SCAN+rVV10 can choose the wrong magnetic order, or give one to a crystal that really has none."], "caution": "Some of these results are doubtful; see the notes after them.", "values": {"sites": {"Ba": {"Vzz_1e21_V_per_m2": 4.46, "asymmetry": 0.26, "isotope": "137Ba", "quadrupole_coupling_size_MHz": 25.4, "highest_NQR_line_MHz": 12.9}, "Cm": {"Vzz_1e21_V_per_m2": null}, "Cl1": {"Vzz_1e21_V_per_m2": 6.15, "asymmetry": 0.69, "Vzz_axis": "along a", "isotope": "35Cl", "quadrupole_coupling_size_MHz": 12.2, "highest_NQR_line_MHz": 6.54}, "Cl2": {"Vzz_1e21_V_per_m2": 2.6, "asymmetry": 0.86, "Vzz_axis": "at 15° to its shortest bond (to Cm)", "isotope": "35Cl", "quadrupole_coupling_size_MHz": 5.14, "highest_NQR_line_MHz": 2.87}, "Cl3": {"Vzz_1e21_V_per_m2": -5.68, "asymmetry": 0.59, "Vzz_axis": "at 77° to its shortest bond (to Cm)", "isotope": "35Cl", "quadrupole_coupling_size_MHz": 11.2, "highest_NQR_line_MHz": 5.93}}}, "structure": {"cell": {"a": 5.514, "b": 19.308, "c": 6.852, "beta": 92.94}, "sites": [["Ba", "4e", 0, 0.1727, 0.25], ["Cm", "4e", 0, 0.422, 0.25], ["Cl", "4e", 0, 0.8707, 0.25], ["Cl", "8f", 0.007, 0.3096, 0.9945], ["Cl", "8f", 0.2465, 0.4667, 0.5999]], "relaxed_in": "r²SCAN+rVV10", "starting_structure": "a guess, made by putting other elements into another crystal's structure, with its cell estimated from like compounds, by learned potentials and a fit to DFT's volumes"}, "ground_state": {"method": "r²SCAN+rVV10", "program": "dft", "energy_above_hull_meV_per_atom": 0, "magnetic_order": "ferromagnetic", "kind_of_order_is_decided_in_this_method": false}, "notes_on_the_results": {"notes": ["In 10²¹ V/m², Vzz comes out as +19.7 (asymmetry 0.80) at Cm. That isn't given as a value, since the f shell may be partly filled, and this calculation can't be relied on for which of its orbitals are filled.", "By Löwdin's projections, Cl1's p orbital along the axis of Vzz holds 1.75 electrons, and the two across it 1.86 each on average; Cl2's p orbital along the axis of Vzz holds 1.79 electrons, and the two across it 1.83 each on average; Cl3's p orbital along the axis of Vzz holds 1.87 electrons, and the two across it 1.77 each on average. These counts move charge from anions to cations, so they compare only between sites with like neighbours, and to about 0.03 electron. In our tests an imbalance of under 0.2 electron followed the gradient poorly.", "Where the asymmetry is near 1, Vzz's sign and axis say little.", "The remaining notes are on the crystal's structure and ground state.", "The magnetic order is undecided, since the lowest states are too close to rank with confidence.", "The gap depends on the order: in r²SCAN+rVV10 and on the same k-points, another state, with opposed spins and no net moment, has a gap that is 0.11 eV wider."]}, "run_times": {"this_property": ["r²SCAN+rVV10 single point with electric field gradients (14 atoms, 144 k-points, spin-polarised): 99 s on 16 vCPUs (Intel Xeon).", "r²SCAN+rVV10 single point (14 atoms, 144 k-points, spin-polarised): 78 s on 16 vCPUs (Intel Xeon).", "Together these used 47 vCPU-minutes."]}}